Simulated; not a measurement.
{"formula": "Sr2ScTeO6", "space_group": "R-3", "property": "orbital make-up of the electronic states", "method": {"name": "r²SCAN, with Löwdin's projections of the states", "program": "our DFT code", "known_error": "In our tests on 61 crystals, our DFT code and VASP agreed within 0.05 eV on a centre and 1 point on a share nine times in ten, but another choice of orbitals often changes a share by 10 to 60% of itself, and typically moves a centre by 0.1 eV, or by 0.3 for an early metal's d and 0.7 for a metal's p."}, "notes": ["Our DFT code projects the states on free atoms' orbitals, made orthogonal by Löwdin's method, and our own script averages over energy, so counts and shares are approximate.", "A shell's centre is the mean energy of the middle 80% of its filled states, over all its element's atoms, and its marks are the means around their 10% and 90% points. Its count includes its share of the bonds, so a formally empty shell has one too.", "What a shell has below the lowest energy that is counted, as in the 2s bands of N, O and F, is left out, so its count can be short.", "Energies are from the Fermi level, and states are counted down to −12 eV, or −17 for Te 5s. A shell may have gaps between its marks, so its centre is a mean and needn't be a level. Weight in a distant band can pull a mark far out, and the centre too.", "Densities of states are of both spins, and are converged to about 5%, except beside narrow peaks and in dips. Those at the Fermi level are averaged over about 0.1 eV, so beside a steep edge they take in its tail.", "The rest of the states lies in shells that aren't named, such as most elements' outer s, or in no orbital, as between the atoms. Most metals' empty p shells aren't projected on, so their neighbours' counts and shares take in part of that weight.", "The empty d shell of Sr is projected on for the shares, and not for the counts.", "The d shells of Sr and Sc are wide enough to take in part of the neighbours' states, so their weight in the filled states and at the Fermi level can be too high.", "These states are calculated without spin–orbit coupling, which would split Te 5p."], "caution": "The crystal's structure or ground state is in some doubt; see the notes after the results.", "structure": {"cell": {"a": 5.79, "c": 13.997}, "sites": [["Sr", "6c", 0, 0, 0.2504], ["Sc", "3a", 0, 0, 0], ["Te", "3b", 0, 0, 0.5], ["O", "18f", 0.0048, 0.441, 0.2493]], "relaxed_in": "r²SCAN", "starting_structure": "a calculated one from the Alexandria database"}, "values": {"filled_shells": {"Sc 3d": {"electrons_per_atom": 1.3, "centre_eV": -5.2, "lower_mark_eV": -7.5, "upper_mark_eV": -1.9}, "Te 5s": {"electrons_per_atom": 1.2, "centre_eV": -9.97, "lower_mark_eV": -12.3, "upper_mark_eV": -0.1}, "Te 5p": {"electrons_per_atom": 1.5, "centre_eV": -7.67, "lower_mark_eV": -8.0, "upper_mark_eV": -7.2}, "O 2p": {"electrons_per_atom": 5.0, "centre_eV": -4.73, "lower_mark_eV": -7.2, "upper_mark_eV": -3.5}}, "states_at_the_fermi_level_per_eV_per_atom": 0.3, "mean_states_per_eV_per_atom_in_ranges_from_the_fermi_level": {"−1.5 to 0 eV": 0.067, "−0.3 to 0 eV": 0.26, "0 to 0.3 eV": 0.27, "0 to 1.5 eV": 0.067}, "shares_at_the_fermi_level_percent": {"O 2p": 51, "Te 5s": 29, "Sc 3d": 9, "Sr 4d": 1, "the rest": 9}, "states_at_the_fermi_level_per_eV_per_atom_of_its_element": {"Sr 4d": 0.012, "Sc 3d": 0.27, "Te 5s": 0.88, "Te 5p": 0.012, "O 2p": 0.26}}, "ground_state": {"method": "r²SCAN", "program": "our DFT code", "energy_above_hull_meV_per_atom": 115, "magnetic_order": "none", "kind_of_order_is_decided_in_this_method": false}, "notes_on_the_results": {"notes": ["Within 1.5 eV of the Fermi level the density of states, per eV and atom and averaged over about 0.1 eV, is highest (0.31) at +0.05 eV. It stays above half of that from −0.33 to +0.33 eV. Unaveraged, it is under 0.002, as in a gap or a very light band, from about −3.12 to −0.62 eV.", "The remaining notes are on the crystal's structure and ground state.", "The magnetic order is undecided, since the lowest states are too close to rank with confidence.", "By the formula's charges, its Te has a partly filled s shell, so in the real crystal those ions may split into two valences and open a gap. In our tests BaBiO₃, SrBiO₃ and BiO₂ were metals with one Bi site, but had gaps in lower forms with two."]}, "run_times": {"this_property": ["Our DFT code, r²SCAN single point with density of states, 2 runs (10 atoms, 8×8×8 k-mesh, 14×14×14 k-mesh for the density of states): 18 to 32 s each on 16 vCPUs (AMD EPYC).", "Of these, the runs added for the analysis of the shells (methods run: r²SCAN) used 8.5 vCPU-minutes.", "Of these, the runs added for the analysis of the Fermi level (methods run: r²SCAN) used 4.8 vCPU-minutes.", "A calculation may also rest on runs that weren't added for it."]}}